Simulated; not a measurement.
{"formula": "CsGeTaS5", "space_group": "P-1", "property": "infrared spectrum", "method": {"name": "r²SCAN+rVV10, from the harmonic vibrations at Γ and the Born charges, with the response to a field in r²SCAN", "program": "dft", "known_error": "In our tests of r²SCAN on 200 measured infrared and Raman lines of 41 crystals, half of the frequencies were within 1.6% and nine in ten within 7%, soft ones worst, but no intensity was compared with a measurement."}, "notes": ["By symmetry, the optical modes are 24Ag, seen in Raman spectra alone; and 21Au, seen in infrared spectra alone.", "Only a few kinds of bond are examined in naming a mode's motion, so it may also stretch others.", "The lines are at their harmonic, transverse frequencies, and a negative one is imaginary. Stability away from Γ wasn't calculated. Intensities are areas, averaged over directions and for a mole of the formula as it's written. A relative one has the largest as 100, and is null where symmetry forbids the line. Only the main shares of the kinetic energy are given.", "The values leave out spin–orbit coupling.", "The remaining notes are on the crystal's structure and ground state.", "The gap in r²SCAN+rVV10 is typically 20 to 30% too narrow, by our tests."], "caution": "Some of these results are doubtful; see the notes after them.", "values": {"infrared_active_lines": 21, "strongest_line_cm-1": null, "as_calculated_for_the_unstable_structure": {"strongest_line_cm-1": null, "its_intensity_km_per_mol": null, "total_intensity_km_per_mol": 4628, "highest_polar_longitudinal_frequency_cm-1": 436, "lines": [{"frequency_cm-1": -94, "symmetry": "Au", "relative_intensity": 100, "raman_active": false, "kinetic_energy": "S 54%, Ta 42%", "motion": "stretches Ta–S"}, {"frequency_cm-1": 44, "symmetry": "Ag", "relative_intensity": null, "raman_active": true, "kinetic_energy": "Cs 87%"}, {"frequency_cm-1": 50, "symmetry": "Ag", "relative_intensity": null, "raman_active": true, "kinetic_energy": "Cs 88%"}, {"frequency_cm-1": 53, "symmetry": "Au", "relative_intensity": 2, "raman_active": false, "kinetic_energy": "Cs 67%, S 18%"}, {"frequency_cm-1": 59, "symmetry": "Au", "relative_intensity": 0, "raman_active": false, "kinetic_energy": "Cs 72%"}, {"frequency_cm-1": 63, "symmetry": "Ag", "relative_intensity": null, "raman_active": true, "kinetic_energy": "Cs 81%, Ta 16%"}, {"frequency_cm-1": 65, "symmetry": "Au", "relative_intensity": 3, "raman_active": false, "kinetic_energy": "Cs 70%"}, {"frequency_cm-1": 69, "symmetry": "Ag", "relative_intensity": null, "raman_active": true, "kinetic_energy": "Ta 70%, Cs 23%"}, {"frequency_cm-1": 78, "symmetry": "Au", "relative_intensity": 0, "raman_active": false, "kinetic_energy": "Ge 36%, S 33%, Ta 29%"}, {"frequency_cm-1": 79, "symmetry": "Ag", "relative_intensity": null, "raman_active": true, "kinetic_energy": "S 62%, Ge 29%"}, {"frequency_cm-1": 84, "symmetry": "Ag", "relative_intensity": null, "raman_active": true, "kinetic_energy": "Ta 72%, Ge 16%"}, {"frequency_cm-1": 111, "symmetry": "Ag", "relative_intensity": null, "raman_active": true, "kinetic_energy": "S 67%, Ge 23%"}, {"frequency_cm-1": 119, "symmetry": "Au", "relative_intensity": 5, "raman_active": false, "kinetic_energy": "S 52%, Ge 34%"}, {"frequency_cm-1": 122, "symmetry": "Ag", "relative_intensity": null, "raman_active": true, "kinetic_energy": "S 48%, Ge 42%"}, {"frequency_cm-1": 127, "symmetry": "Au", "relative_intensity": 0, "raman_active": false, "kinetic_energy": "S 39%, Ge 37%, Ta 24%"}, {"frequency_cm-1": 132, "symmetry": "Ag", "relative_intensity": null, "raman_active": true, "kinetic_energy": "S 76%, Ge 20%"}, {"frequency_cm-1": 132, "symmetry": "Au", "relative_intensity": 3, "raman_active": false, "kinetic_energy": "S 90%"}, {"frequency_cm-1": 141, "symmetry": "Ag", "relative_intensity": null, "raman_active": true, "kinetic_energy": "Ta 76%, S 23%"}, {"frequency_cm-1": 155, "symmetry": "Ag", "relative_intensity": null, "raman_active": true, "kinetic_energy": "S 88%"}, {"frequency_cm-1": 156, "symmetry": "Au", "relative_intensity": 4, "raman_active": false, "kinetic_energy": "S 94%"}, {"frequency_cm-1": 169, "symmetry": "Au", "relative_intensity": 18, "raman_active": false, "kinetic_energy": "S 78%, Ta 20%"}, {"frequency_cm-1": 174, "symmetry": "Ag", "relative_intensity": null, "raman_active": true, "kinetic_energy": "S 90%"}, {"frequency_cm-1": 190, "symmetry": "Au", "relative_intensity": 2, "raman_active": false, "kinetic_energy": "S 89%"}, {"frequency_cm-1": 195, "symmetry": "Ag", "relative_intensity": null, "raman_active": true, "kinetic_energy": "S 95%"}, {"frequency_cm-1": 200, "symmetry": "Au", "relative_intensity": 3, "raman_active": false, "kinetic_energy": "S 90%"}, {"frequency_cm-1": 214, "symmetry": "Ag", "relative_intensity": null, "raman_active": true, "kinetic_energy": "Ge 60%, S 39%"}, {"frequency_cm-1": 246, "symmetry": "Ag", "relative_intensity": null, "raman_active": true, "kinetic_energy": "S 97%", "motion": "stretches Ta–S"}, {"frequency_cm-1": 248, "symmetry": "Ag", "relative_intensity": null, "raman_active": true, "kinetic_energy": "S 97%", "motion": "stretches Ta–S"}, {"frequency_cm-1": 258, "symmetry": "Au", "relative_intensity": 6, "raman_active": false, "kinetic_energy": "S 91%", "motion": "stretches Ta–S"}, {"frequency_cm-1": 266, "symmetry": "Au", "relative_intensity": 26, "raman_active": false, "kinetic_energy": "S 90%", "motion": "stretches Ta–S"}, {"frequency_cm-1": 269, "symmetry": "Ag", "relative_intensity": null, "raman_active": true, "kinetic_energy": "S 89%", "motion": "stretches Ta–S"}, {"frequency_cm-1": 295, "symmetry": "Ag", "relative_intensity": null, "raman_active": true, "kinetic_energy": "S 91%", "motion": "stretches Ta–S"}, {"frequency_cm-1": 300, "symmetry": "Au", "relative_intensity": 3, "raman_active": false, "kinetic_energy": "S 86%", "motion": "stretches Ta–S"}, {"frequency_cm-1": 326, "symmetry": "Ag", "relative_intensity": null, "raman_active": true, "kinetic_energy": "S 84%, Ge 16%", "motion": "stretches Ge–S"}, {"frequency_cm-1": 327, "symmetry": "Au", "relative_intensity": 31, "raman_active": false, "kinetic_energy": "S 95%", "motion": "stretches Ta–S"}, {"frequency_cm-1": 340, "symmetry": "Au", "relative_intensity": 5, "raman_active": false, "kinetic_energy": "S 83%", "motion": "stretches Ge–S"}, {"frequency_cm-1": 374, "symmetry": "Ag", "relative_intensity": null, "raman_active": true, "kinetic_energy": "S 97%"}, {"frequency_cm-1": 379, "symmetry": "Ag", "relative_intensity": null, "raman_active": true, "kinetic_energy": "S 87%", "motion": "stretches Ta–S"}, {"frequency_cm-1": 385, "symmetry": "Au", "relative_intensity": 14, "raman_active": false, "kinetic_energy": "S 84%", "motion": "stretches Ge–S"}, {"frequency_cm-1": 387, "symmetry": "Ag", "relative_intensity": null, "raman_active": true, "kinetic_energy": "S 97%", "motion": "stretches Ta–S"}, {"frequency_cm-1": 390, "symmetry": "Au", "relative_intensity": 4, "raman_active": false, "kinetic_energy": "S 84%", "motion": "stretches Ta–S and Ge–S"}, {"frequency_cm-1": 405, "symmetry": "Au", "relative_intensity": 4, "raman_active": false, "kinetic_energy": "S 66%, Ge 33%", "motion": "stretches Ge–S"}, {"frequency_cm-1": 414, "symmetry": "Ag", "relative_intensity": null, "raman_active": true, "kinetic_energy": "S 66%, Ge 33%", "motion": "stretches Ge–S"}, {"frequency_cm-1": 425, "symmetry": "Ag", "relative_intensity": null, "raman_active": true, "kinetic_energy": "S 72%, Ge 28%", "motion": "stretches Ge–S"}, {"frequency_cm-1": 429, "symmetry": "Au", "relative_intensity": 6, "raman_active": false, "kinetic_energy": "S 74%, Ge 25%", "motion": "stretches Ge–S"}]}}, "structure": {"cell": {"a": 7.036, "b": 7.181, "c": 9.189, "alpha": 69.43, "beta": 77.63, "gamma": 74.09}, "sites": [["Cs", "2i", 0.0921, 0.3666, 0.3175], ["Ge", "2i", 0.4786, 0.7036, 0.3749], ["Ta", "2i", 0.2606, 0.9712, 0.9949], ["S", "2i", 0.0671, 0.7736, 0.9663], ["S", "2i", 0.1918, 0.8695, 0.2897], ["S", "2i", 0.2832, 0.1265, 0.7054], ["S", "2i", 0.4261, 0.6162, 0.6396], ["S", "2i", 0.4268, 0.2467, 0.9945]], "relaxed_in": "r²SCAN+rVV10", "starting_structure": "a calculated one from the Materials Project"}, "ground_state": {"method": "r²SCAN+rVV10", "program": "dft", "energy_above_hull_meV_per_atom": 0, "magnetic_order": "none"}, "notes_on_the_results": {"notes": ["The mode at 94i cm⁻¹ would give the strongest line if its frequency were real. No line or strength counts as a value, since the structure is unstable.", "The Born charges, as means over directions and each element's atoms, are 1.45 for Cs, 2.95 for Ge, 6.24 for Ta and −2.13 for S. A line's dipole needn't follow from the mean Born charges, since their principal values run from 1.33 to 4.81 for Ge, from 2.09 to 11.74 for Ta and from −6.07 to −0.66 for S.", "An imaginary frequency means that in r²SCAN+rVV10 the crystal would distort along that vibration. Moving the atoms along the vibration at 94i cm⁻¹ would lower the space group to P1."]}, "run_times": {"this_property": ["r²SCAN+rVV10 finite-difference Γ-point phonons with their ground state (16 atoms, 60 k-points): 6.0 min on 16 vCPUs (Intel Xeon).", "r²SCAN DFPT permittivity and Born charges with their ground state (16 atoms, 60 k-points, further k-points of its own for the field's response): 85 s on 16 vCPUs (AMD EPYC).", "Together these used 2.0 vCPU-hours."]}}